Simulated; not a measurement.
{"film": "silicon-rich hydrogenated amorphous silicon nitride (SiN:H) with 13% H", "guest": "Pb", "method": "Plane-wave PAW DFT in our DFT code, at Γ, in fixed periodic cells with one added atom of the guest. Many starts were proposed by a learned potential, and r²SCAN found every structure here, with a cutoff of 330 eV, coarse grids and a held total spin. Energies are single points at those structures, with a free spin and the program's search for lower electronic states, in r²SCAN, r²SCAN+rVV10 and PBEsol at 570 eV, and in HSE06 and DD-PBE0 at 510 eV. (The cutoffs are smooth, and the program's warnings quote their upper ends, 10% higher.) Another method may prefer another site, spin or path than r²SCAN's. DD-PBE0 is PBE0 with 1/ε∞ of exact exchange, here 0.25. A full shell with a wide gap was tested for a magnetic state only in r²SCAN. There is no spin–orbit coupling, and no thermal or zero-point term. A cell's highest filled and lowest empty Kohn–Sham levels are given where they lie at the guest, shifted for its images, which can put them outside the gap.", "cells": "The film is modelled by 5 periodic cells, with no surface, which were chosen from 12 for a low energy and a wide gap. Each was built from chosen groups, with no dangling bond, by Wooten, Winer and Weaire's bond switching on our own rough springs, at a chosen 2.6 g/cm³, so its chemistry is assumed, and a deposited film has more defects. The learned potential PET-MAD-S 1.6 then relaxed each, with or without a brief anneal, and kept whichever of 50 or more local disturbances lowered it, and r²SCAN+rVV10 relaxed it to zero stress. This record uses 2 of them.", "check_against_measurements": "We found no measured energy of solution or charge level to check these against. Ten ions' bonds in silica, two silicate glasses and As₂Se₃ were a mean of 3.7% from those in X-ray absorption, and mostly too long, which missed our mark of 3%. The measured ions have compensating charges nearby, which these lack, and six are in a glass of another composition.", "known_errors": "Cells scatter by a median 0.14 eV, and in 10 trials another seed's first search moved the stablest energy by a mean of 0.15 eV (each about 6% of a typical one), and at worst by 0.65 eV. In cells four times as large, 9 energies at charge +1 moved by a mean of 0.02 eV (about 1%), 16 at +2 by 0.10 eV (2%), and 10 at higher charges by 0.25 eV (5%), and at worst by 0.53 eV. About a tenth of charged sites have a potential that is centred away from the guest, and can be further off. VASP's r²SCAN, at the same structures, differed from 21 energies of solution by a mean of 0.04 eV (1.5%). A search twice as hard found a site over 0.1 eV lower for 16 of 81 charges, and ended that much higher for 3. Real films have rarer and deeper sites, and other defects, than a few small cells do, and their density may differ.", "film_alone": {"atoms_in_a_cell": {"Si": 52, "N": 56, "H": 16}, "density_g_per_cm3": 2.63, "r²SCAN_permittivity_at_Γ_as_a_median_of_three_cells": {"static": 7.06, "optical": 4.07}, "gap_at_Γ_eV": {"r²SCAN": 2.62, "r²SCAN+rVV10": 2.59, "PBEsol": 2.21, "HSE06": 3.29, "DD-PBE0": 4.03}, "flaws_summed_over_these_cells": {"Si with 3 bonds": 2}}, "definitions": "An energy of solution is that of moving one atom from its own crystal (fcc Pb, relaxed in each semilocal method on a dense mesh), or from the vacuum, to the lowest site found in a cell. Any electrons go to or from the middle of that method's gap. A real contact sets another Fermi level, and each eV higher adds the charge × 1 eV, so a negative energy needn't mean that the metal dissolves. A charge is the whole cell's, and needn't be the guest's oxidation state. Its images are corrected by Kumagai and Oba's scheme. Charges from 0 to +4 were tried. A learned potential relaxed over 100 starts in a cell, in its voids and its bonds, and at each charge r²SCAN relaxed the lowest few and some others. The guest replaces no atom, so a slow reaction with the film could end lower. A charge has values only if r²SCAN leaves no loose electron, hole or spin in the film in at least half of the cells, though the film's own bonds may take up or give a pair of electrons. A level under 0 or over the gap lies in a band. Two of the film's atoms count as bonded up to 0.33 Å over their covalent radii's sum, unless both are Si, Ge, B or P and they share two or more N, O or C neighbours. A bond is listed as broken or made only if their distance also changes by over 0.5 Å, and a metal's contacts with metals, Si or Ge aren't listed.", "stablest_charge_at_mid-gap": {"r²SCAN": "0", "r²SCAN+rVV10": "0", "PBEsol": "0", "HSE06": "0", "DD-PBE0": "0"}, "its_mean_energy_of_solution_eV": {"from_its_crystal": {"r²SCAN": 1.77, "r²SCAN+rVV10": 1.57, "PBEsol": 1.79}, "from_the_free_atom": {"r²SCAN": -1.05, "r²SCAN+rVV10": -1.53, "PBEsol": -1.56, "HSE06": -0.73, "DD-PBE0": -0.73}}, "references'_moments_μB": {"the_free_atom": 2.0}, "mean_charge_levels_over_the_valence_edge_eV": {"r²SCAN": {"+4/+2": -0.49, "+2/+1": 0.65, "+1/0": 0.92}, "r²SCAN+rVV10": {"+4/+2": -0.48, "+2/+1": 0.62, "+1/0": 0.94}, "PBEsol": {"+4/+2": -0.6, "+2/+1": 0.67, "+1/0": 0.77}, "HSE06": {"+4/+2": -0.1, "+2/+1": 1.1, "+1/0": 1.36}, "DD-PBE0": {"+4/+2": 0.27, "+2/+1": 1.46, "+1/0": 1.73}}, "methods_agree_on": {"the_stablest_charge": true, "the_sign_from_its_crystal": true, "the_sign_from_the_free_atom": true}, "by_charge": {"0": {"mean_from_its_crystal_eV": {"r²SCAN": 1.77, "r²SCAN+rVV10": 1.57, "PBEsol": 1.79}, "mean_from_the_free_atom_eV": {"r²SCAN": -1.05, "r²SCAN+rVV10": -1.53, "PBEsol": -1.56, "HSE06": -0.73, "DD-PBE0": -0.73}, "r²SCAN_lowest_sites": {"cell 1": {"from_its_crystal_eV": 1.84, "film's_bonds_changed": {"broken": {"Si–N": 1}}, "neighbours_Å": "N 2.41, Si 2.63, N 2.70", "cell's_moment_μB": 0, "lowest_empty_level": {"over_the_film's_valence_edge_eV": 2.37, "share_on_the_guest": 0.43}, "atoms_within_3.6_Å_of_the_guest_xyz": "N -1.25 -2.05 -0.18; H -0.94 -1.12 1.94; Si -0.07 -1.03 -2.42; N 1.52 -2.24 0.09; H 0.01 2.23 -1.64; H -0.69 1.43 2.37; Si -0.06 -3.13 0.21; Si -0.17 -2.07 2.79; N -3.04 -0.45 -1.62; H 0.04 1.17 -3.38; N 1.44 -1.49 2.92; Si -2.73 -2.11 -0.96"}, "cell 2": {"from_its_crystal_eV": 1.69, "film's_bonds_changed": {"broken": {"N–H": 1}}, "neighbours_Å": "H 1.97, N 2.31, N 2.69", "cell's_moment_μB": 0, "atoms_within_3.6_Å_of_the_guest_xyz": "H -1.83 0.59 -0.42; N 0.10 0.72 2.19; H 1.03 -2.10 0.88; H 2.24 -0.18 -1.31; H -1.38 -2.02 0.98; N 0.94 2.49 0.35; H 1.88 2.30 0.00; H -0.96 2.04 -2.12; Si 0.72 2.29 2.06; N -0.13 2.63 -2.08; N -1.90 -1.69 -2.25"}}}, "+1": {"mean_from_its_crystal_eV": {"r²SCAN": 2.16, "r²SCAN+rVV10": 1.92, "PBEsol": 2.12}, "mean_from_the_free_atom_eV": {"r²SCAN": -0.66, "r²SCAN+rVV10": -1.18, "PBEsol": -1.23, "HSE06": -0.44, "DD-PBE0": -0.45}, "r²SCAN_lowest_sites": {"cell 1": {"from_its_crystal_eV": 2.1, "charge_correction_in_that_eV": 0.22, "film's_bonds_changed": "none", "neighbours_Å": "H 2.23, N 2.65", "cell's_moment_μB": 1.0, "guest's_Hirshfeld_moment_μB": 0.62, "highest_filled_level": {"over_the_film's_valence_edge_eV": 0.82, "share_on_the_guest": 0.53}, "atoms_within_3.6_Å_of_the_guest_xyz": "H -0.25 1.04 -1.96; N 1.86 1.15 1.50; N -0.28 -2.76 0.26; N -0.36 -1.75 -2.37; N 1.91 -1.56 1.75; N -2.57 -1.76 -0.78; H -1.40 1.21 2.64; H -1.73 2.59 0.93; Si 0.35 -3.02 -1.37; Si 1.82 -0.13 2.82; Si 0.85 -2.94 1.61; Si 3.28 1.13 0.38; Si -1.07 1.04 -3.19; N 0.04 3.37 -1.05; Si -2.08 -1.55 -2.42"}, "cell 2": {"from_its_crystal_eV": 2.21, "charge_correction_in_that_eV": 0.22, "film's_bonds_changed": "none", "neighbours_Å": "none (the nearest is H at 2.66)", "cell's_moment_μB": 1.0, "guest's_Hirshfeld_moment_μB": 0.56, "atoms_within_3.6_Å_of_the_guest_xyz": "H 2.54 -0.33 -0.74; H -0.74 0.72 2.46; N 1.20 2.34 0.90; H -0.90 2.12 -1.58; H 1.30 -2.14 1.42; H -1.09 -2.18 1.54; N 0.22 0.63 2.80; N 0.06 2.46 -1.51; N -1.62 -1.82 -1.67; H 2.13 2.11 0.56; Si 0.24 3.41 -0.08; Si -3.46 0.70 0.09; Si 0.97 2.20 2.60"}}}, "+2": {"mean_from_its_crystal_eV": {"r²SCAN": 2.82, "r²SCAN+rVV10": 2.59, "PBEsol": 2.56}, "mean_from_the_free_atom_eV": {"r²SCAN": 0.0, "r²SCAN+rVV10": -0.51, "PBEsol": -0.79, "HSE06": 0.1, "DD-PBE0": 0.1}, "r²SCAN_lowest_sites": {"cell 1": {"from_its_crystal_eV": 2.71, "charge_correction_in_that_eV": 0.94, "film's_bonds_changed": "none", "neighbours_Å": "N 2.54, N 2.54, N 2.55", "cell's_moment_μB": 0, "atoms_within_3.6_Å_of_the_guest_xyz": "H 0.04 -1.72 1.70; N -0.61 2.43 0.42; N -2.27 -0.53 -1.01; N -0.62 1.32 -2.09; H 0.89 -0.62 -2.84; Si -0.66 2.85 -1.28; Si 0.79 0.85 -3.01; Si 0.75 -1.26 2.94; N -2.68 1.00 1.64; Si -2.22 0.59 -2.46; N 2.20 2.60 0.28; Si -3.41 -0.06 0.45; N 2.21 1.51 -2.31; Si 0.79 3.25 1.16"}, "cell 2": {"from_its_crystal_eV": 2.93, "charge_correction_in_that_eV": 0.92, "film's_bonds_changed": "none", "neighbours_Å": "H 2.20, N 2.55, N 2.55", "cell's_moment_μB": 0, "lowest_empty_level": {"over_the_film's_valence_edge_eV": 0.72, "share_on_the_guest": 0.39}, "atoms_within_3.6_Å_of_the_guest_xyz": "H 2.08 -0.57 -0.45; N -0.30 2.24 -1.18; N 0.86 2.09 1.18; H -1.30 2.01 -1.28; H -1.03 0.41 2.69; H 1.85 2.04 0.93; H 0.98 -2.32 1.72; N -0.09 0.40 3.10; N -1.97 -2.03 -1.35; Si -0.11 3.24 0.26; N 0.07 -1.22 -3.09; H -1.42 -2.40 1.88; Si 2.67 -0.91 -1.83; N 2.12 0.41 -2.81; Si 0.63 1.97 2.91; Si -1.65 -1.33 -2.91"}}}, "+4": {"mean_from_its_crystal_eV": {"r²SCAN": 6.41, "r²SCAN+rVV10": 6.14, "PBEsol": 5.96}, "mean_from_the_free_atom_eV": {"r²SCAN": 3.59, "r²SCAN+rVV10": 3.04, "PBEsol": 2.62, "HSE06": 3.58, "DD-PBE0": 3.58}, "r²SCAN_lowest_sites": {"cell 1": {"from_its_crystal_eV": 6.44, "charge_correction_in_that_eV": 3.03, "film's_bonds_changed": {"broken": {"Si–Si": 1}}, "neighbours_Å": "N 2.56, N 2.74, N 2.75", "cell's_moment_μB": 0, "atoms_within_3.6_Å_of_the_guest_xyz": "H 1.03 1.55 -1.52; N -2.47 0.67 0.00; N 1.88 0.38 1.96; N -0.70 0.17 2.65; N 0.69 2.68 0.80; N -0.86 -2.77 -0.24; N 0.78 -2.14 2.00; Si 0.80 -0.65 2.88; H 1.76 -2.71 -0.26; H 2.79 -0.01 1.72; Si 1.35 2.88 -0.85; Si -3.06 -0.30 -1.30; Si -0.67 -2.99 1.49; Si -2.44 2.39 -0.35; Si 0.62 -3.25 -1.03; Si 1.78 2.14 2.10; N 0.60 -2.45 -2.51"}, "cell 2": {"from_its_crystal_eV": 6.37, "charge_correction_in_that_eV": 2.96, "film's_bonds_changed": {"broken": {"Si–Si": 1, "Si–N": 1}, "made": {"Si–N": 2}}, "neighbours_Å": "H 2.30, N 2.53, N 2.62", "cell's_moment_μB": 0, "atoms_within_3.6_Å_of_the_guest_xyz": "H 1.97 -1.09 -0.47; N -0.40 2.28 -1.02; N 0.78 2.12 1.32; H -1.40 2.05 -1.11; H 1.77 2.07 1.06; N -2.00 -1.96 -1.14; H -1.16 0.43 2.86; H 0.98 -2.45 1.77; N 0.00 -1.22 -2.97; N 2.04 0.40 -2.59; Si -0.18 3.29 0.40; N -0.24 0.48 3.29; Si 2.66 -1.04 -1.82; Si -1.73 -1.26 -2.72; H -1.53 -2.33 2.06; N -2.34 0.35 -2.69"}}}}, "charges_with_no_value": {"+3": "In r²SCAN a hole lies in the film, or in a new bond between its anions, in most or all of the cells."}, "doubts": ["Some of these results are doubtful; see the notes after them."], "notes_on_the_results": {"doubts": ["No lower charge than the stablest was tried.", "At charge +4 in cell 2, in r²SCAN, r²SCAN+rVV10 and PBEsol, a hole lies in the film, or in a new bond between its anions."]}, "run_times": ["the guest's starting places, by geometry alone, 2 runs: 14 to 17 s each on 4 vCPUs (AMD EPYC 9755).", "relaxations with a learned potential, and not DFT, 20 runs (125 atoms): 5 to 25 s each on one shared H100.", "relaxations at each charge, in r²SCAN at the searches' cutoff, in our DFT code, 2 runs (125 atoms): 104 to 135 s each on one H100.", "single points in r²SCAN, then r²SCAN+rVV10, then PBEsol, with the search for lower states, in our DFT code, 10 runs (124 to 125 atoms): 68 to 269 s each on 8 vCPUs (AMD EPYC, AMD EPYC 9755, Intel Xeon).", "single points in HSE06, then DD-PBE0, with the search for lower states, in our DFT code, 2 runs (124 atoms): 13 to 14 s each on one H200.", "relaxations of the film with the guest taken out, in r²SCAN at the searches' cutoff, in our DFT code, 2 runs (124 atoms): 296 to 297 s each on 4 vCPUs (AMD EPYC 9755).", "single points in r²SCAN, with the search for lower states, in our DFT code, 2 runs (124 atoms): 56 to 88 s each on 8 vCPUs (AMD EPYC 9755).", "single points in HSE06, then DD-PBE0, with the search for lower states, in our DFT code, 8 runs (125 atoms): 15 to 33 s each on one H100.", "the free atom in r²SCAN, in our DFT code (1 atoms): 520 s on 8 vCPUs (AMD EPYC).", "the free atom in r²SCAN+rVV10, in our DFT code (1 atoms): 533 s on 8 vCPUs (AMD EPYC).", "the free atom in PBEsol, in our DFT code (1 atoms): 472 s on 8 vCPUs (AMD EPYC).", "the free atom in HSE06, in our DFT code (1 atoms): 110 s on 8 vCPUs (AMD EPYC).", "the free atom in DD-PBE0, in our DFT code (1 atoms): 91 s on 8 vCPUs (AMD EPYC).", "the guest's own crystal, relaxed in r²SCAN, in our DFT code (1 atoms): 16 s on 8 vCPUs (AMD EPYC).", "the guest's own crystal, relaxed in r²SCAN+rVV10, in our DFT code (1 atoms): 16 s on 8 vCPUs (AMD EPYC).", "the guest's own crystal, relaxed in PBEsol, in our DFT code (1 atoms): 12 s on 8 vCPUs (AMD EPYC)."]}